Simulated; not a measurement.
{"reaction": "SiF3(StBu) → SiF3(SH) + Me2C=CH2", "what": "Loss of an alkene from StBu in (tert-butanethiolato)trifluorosilane, in the gas", "ligands": {"StBu": "tert-butanethiolato", "SH": "sulfanyl"}, "about": "Each species is calculated as one uncharged molecule in vacuum, in its lowest form found, whatever its form in a real solid, liquid or vapour. Molecules are chosen to fill series, and some have never been made.", "series": ["Loss of an alkene from X in SiF3X, in the gas", "Loss of an alkene from StBu in Si(StBu)Z3, in the gas"], "method": {"program": "The DFT code, in Gaussian basis sets, with all electrons and scalar relativity (X2C).", "structures": "Shapes, conformers and spins were searched with the learned potential OrbMol-v2. The lowest few of each spin were then relaxed in PBE0-D3(BJ), which also gave the harmonic vibrations. That used x2c-TZVPPall on C and H, and the energies' basis on other atoms.", "energies": "Single points on those structures, each with a search for lower electronic states, in x2c-TZVPPall (quadruple zeta from K on) with added diffuse functions, and with no counterpoise correction. Open shells are unrestricted, and so is a singlet where that lowers it. Each species has the spin that is lowest in ωB97M-V, which is the main method. ωB97M(2) is a double hybrid.", "CCSD(T)": "On restricted Hartree–Fock orbitals, in x2c-TZVPPall, plus MP2's change on going to x2c-QZVPPall with added diffuse functions. Hf to Hg instead have cc-pwCVTZ-PP and cc-pwCVQZ-PP, with core potentials. The valence is correlated, with any shells just under it, and the rest is frozen. It isn't extrapolated to a complete basis.", "thermal_terms": "An ideal gas at 1 bar, of rigid rotors with PBE0-D3(BJ)'s unscaled harmonic vibrations. The entropy of modes under about 100 cm⁻¹ is damped by Grimme's formula. Only one conformer counts, so entropies and free energies of floppy molecules are rough. All the methods share these terms, and the spin–orbit shift.", "charges_and_bond_orders": "Intrinsic charges and spin populations come from the DFT code's own form of intrinsic atomic orbitals, and bond orders are Wiberg–Mayer indices in similar orbitals.", "spin_orbit_coupling": "Only degenerate radicals' first-order lowering is counted, from their PBE0 orbitals, or for a free atom from the DFT code's built-in PBE atom."}, "check_against_measurements": "This kind of step is unchecked, as the check had no such case. On 16 measured enthalpies of reductive elimination (of H2, CH4, SiH4 or a halogen, mostly from groups 13 and 14), ωB97M-V is off by a mean of 11 kJ/mol (3.7%), and passes the marks that were set beforehand.", "check_of_the_search": "Of 139 random reactions that were searched again, with 2.5 times the effort and other random starts, 0 of 263 species and 2 of 32 saddles came out over 4 kJ/mol lower. The largest fall in a barrier was 41 kJ/mol (13%). The reaction enthalpies moved by a mean of 0.1 kJ/mol (0.04%). That leaves out 1 whose repeat hadn't ended.", "products_less_reactants": {"enthalpy_at_298_K_kJ_per_mol": {"ωB97M-V": 78.2, "PBE0-D3(BJ)": 86.3, "r²SCAN-D4": 79.9, "ωB97M(2)": 80.8, "CCSD(T)": 76.9}, "agreement": "The 5 values agree on its sign. They span 9 kJ/mol, or 12% of ωB97M-V's.", "its_parts_kJ_per_mol": {"ωB97M-V electronic energy": 93.6, "spin–orbit shift": 0.0, "PBE0-D3(BJ) zero-point energy": -17.9, "heating to 298 K": 2.5}, "PBE0-D3(BJ)_entropy_at_298_K_J_per_mol_K": 186, "ωB97M-V_Gibbs_energy_at_1_bar_kJ_per_mol": {"298 K": 23, "500 K": -16, "700 K": -55}, "D3(BJ)_dispersion's_part_of_PBE0's_value_kJ_per_mol": 17.9}, "barrier": {"path": "One step, in the reactant's spin, in which a hydrogen moves from the alkyl group's second carbon to the ligand's donor atom, whose bond to that group breaks. No other mechanism was searched, and one may be faster.", "search": "It's the lowest found in 16 tries with the learned potential OrbMol-v2, refined in PBE0-D3(BJ). Only the potential's own saddle, which lies close by, was followed downhill to both sides.", "check_against_measurements": "This kind of step is unchecked, as the check had no such case. A check on 9 measured activation energies (of β-hydride elimination from alkyls of B, Al and Ga, and of the decay of SiH4, Si2H6 and GeH4) missed its marks, as only 5 gave a saddle in PBE0. With ωB97M-V added for such saddles, 9 of the same cases give one, and ωB97M-V is off by a mean of 10 kJ/mol (6.3%), and most on Si2H6, whose saddle lies under its products. Its changes between like molecules are 83% off, and too few are clear for a verdict.", "from_the_separate_reactants_to_the_saddle_without_tunnelling": {"enthalpy_at_298_K_kJ_per_mol": {"ωB97M-V": 183.1, "PBE0-D3(BJ)": 174.7, "r²SCAN-D4": 158.7, "ωB97M(2)": 193.7, "CCSD(T)": 200.3}, "agreement": "The 5 values agree on its sign. They span 42 kJ/mol, or 23% of ωB97M-V's.", "its_parts_kJ_per_mol": {"ωB97M-V electronic energy": 198.7, "spin–orbit shift": 0.0, "PBE0-D3(BJ) zero-point energy": -17.4, "heating to 298 K": 1.9}, "PBE0-D3(BJ)_entropy_at_298_K_J_per_mol_K": 19, "ωB97M-V_Gibbs_energy_at_1_bar_kJ_per_mol": {"298 K": 177, "500 K": 175, "700 K": 172}, "D3(BJ)_dispersion's_part_of_PBE0's_value_kJ_per_mol": 1.5}, "saddle_in_PBE0-D3(BJ)": {"imaginary_wavenumber_cm⁻¹": 678, "breaking": [{"bond": "C–H", "length_Å": 1.172, "order": 0.66}, {"bond": "S–C", "length_Å": 3.034, "order": 0.17}], "forming": [{"bond": "S–H", "length_Å": 2.108, "order": 0.16}], "moving_hydrogen's_intrinsic_charge_e": 0.26, "centre's_intrinsic_charge_e": 1.71, "atoms_Å": "Si 0.000 0.000 0.000; F -1.166 -0.497 0.990; F 1.253 0.120 0.980; F 0.305 -1.274 -0.894; C -2.909 2.269 0.938; C -1.778 2.952 1.455; C -0.965 2.356 2.521; C -1.462 4.308 0.983; S -0.454 1.708 -0.976; H -2.291 1.811 0.053; H -3.276 1.429 1.519; H -3.668 2.889 0.467; H -1.100 1.279 2.590; H -1.341 2.796 3.459; H 0.088 2.615 2.436; H -0.397 4.520 1.016; H -1.970 4.998 1.674; H -1.861 4.492 -0.013"}}, "rates": {"method": "Transition-state theory for this one path, with no tunnelling or recrossing. It's capped where the step or its reverse would outrun the collisions of hard spheres 5 Å across. It's the forward rate alone, in the high-pressure limit, so a small molecule at a reactor's pressure can be far slower, and a surface far faster. The rates aren't checked against measurements, and an error of 10 kJ/mol changes one 8-fold at 300 °C. The methods share their entropies, whose error can be tenfold too, and isn't in the spread.", "200 °C": {"log10_of_the_rate_per_s": {"ωB97M-V": -6.3, "PBE0-D3(BJ)": -5.4, "r²SCAN-D4": -3.6, "ωB97M(2)": -7.5, "CCSD(T)": -8.2}, "spread_across_methods_in_powers_of_ten": 4.6, "in_ωB97M-V": {"set_by": "the saddle", "ΔH_kJ_per_mol": 183, "log10_of_the_prefactor_of_exp(−ΔH/RT)_per_s": 13.9}}, "300 °C": {"log10_of_the_rate_per_s": {"ωB97M-V": -2.8, "PBE0-D3(BJ)": -2.0, "r²SCAN-D4": -0.5, "ωB97M(2)": -3.7, "CCSD(T)": -4.3}, "spread_across_methods_in_powers_of_ten": 3.8, "in_ωB97M-V": {"set_by": "the saddle", "ΔH_kJ_per_mol": 183, "log10_of_the_prefactor_of_exp(−ΔH/RT)_per_s": 13.9}}, "400 °C": {"log10_of_the_rate_per_s": {"ωB97M-V": -0.2, "PBE0-D3(BJ)": 0.4, "r²SCAN-D4": 1.7, "ωB97M(2)": -1.1, "CCSD(T)": -1.6}, "spread_across_methods_in_powers_of_ten": 3.2, "in_ωB97M-V": {"set_by": "the saddle", "ΔH_kJ_per_mol": 183, "log10_of_the_prefactor_of_exp(−ΔH/RT)_per_s": 14.0}}}, "species": [{"species": "SiF3(StBu)", "name": "(tert-butanethiolato)trifluorosilane", "formula": "C4H9F3SSi", "spin": "singlet", "starts_relaxed": {"by the learned potential": 24, "by DFT, until clearly higher": 2}, "in_PBE0-D3(BJ)": {"bonds_to_the_centre": [{"ligand": "F", "count": 3, "distances_Å": {"Si–F": 1.58}, "bond_order": 0.66, "relaxed_force_constant_N_per_m": 557, "ligand's_intrinsic_charge_e": -0.55}, {"ligand": "StBu", "count": 1, "distances_Å": {"Si–S": 2.079}, "bond_order": 1.03, "relaxed_force_constant_N_per_m": 290, "ligand's_intrinsic_charge_e": -0.15}], "angles_degrees": {"F–Si–F": [105, 107, 108], "F–Si–S": [108, 114, 115]}, "centre's_charge_e": {"intrinsic": 1.79, "Bader": 3.19}, "dipole_moment_D": 3.35, "highest_filled_level_eV": -7.69, "orbital_gap_eV": 7.29, "zero_point_energy_kJ_per_mol": 351.3, "entropy_at_298_K_J_per_mol_K": 435, "strongest_harmonic_infrared_bands_[cm⁻¹,km/mol]": [[579, 56], [859, 263], [953, 146], [975, 160], [1186, 60]], "atoms_Å": "Si 0.000 0.000 0.000; F -0.394 0.182 1.519; F -0.241 -1.529 -0.308; F -1.029 0.809 -0.875; C 2.680 -1.488 1.121; C 2.998 -0.025 0.867; C 2.852 0.800 2.134; C 4.402 0.119 0.294; S 1.904 0.691 -0.468; H 2.711 -2.070 0.200; H 1.700 -1.620 1.582; H 3.421 -1.897 1.813; H 1.845 0.729 2.545; H 3.074 1.851 1.946; H 3.554 0.430 2.887; H 4.522 -0.471 -0.615; H 4.632 1.161 0.065; H 5.125 -0.233 1.034"}}, {"species": "SiF3(SH)", "name": "trifluoro(sulfanyl)silane", "formula": "HF3SSi", "spin": "singlet", "starts_relaxed": {"by the learned potential": 24, "by DFT, until clearly higher": 3}, "in_PBE0-D3(BJ)": {"bonds_to_the_centre": [{"ligand": "F", "count": 3, "distances_Å": {"Si–F": 1.573}, "bond_order": 0.68, "relaxed_force_constant_N_per_m": 584, "ligand's_intrinsic_charge_e": -0.55}, {"ligand": "SH", "count": 1, "distances_Å": {"Si–S": 2.09}, "bond_order": 1.02, "relaxed_force_constant_N_per_m": 289, "ligand's_intrinsic_charge_e": -0.19}], "angles_degrees": {"F–Si–F": [106, 109], "F–Si–S": [108, 113]}, "centre's_charge_e": {"intrinsic": 1.83, "Bader": 3.2}, "dipole_moment_D": 1.58, "highest_filled_level_eV": -8.58, "orbital_gap_eV": 7.91, "zero_point_energy_kJ_per_mol": 50.2, "entropy_at_298_K_J_per_mol_K": 331, "strongest_harmonic_infrared_bands_[cm⁻¹,km/mol]": [[338, 36], [558, 79], [867, 229], [974, 169], [997, 165]], "atoms_Å": "Si 0.000 0.000 0.000; F 1.105 -0.931 -0.622; F -1.230 -0.889 0.409; F 0.630 0.613 1.305; S -0.687 1.454 -1.335; H 0.540 1.991 -1.465"}}, {"species": "Me2C=CH2", "name": "isobutene", "formula": "C4H8", "smiles": "C=C(C)C", "spin": "singlet"}], "run_times": ["search over shapes, conformers and spins, with the learned potential OrbMol-v2, 3 runs (6 to 18 atoms): 18 to 39 s each on 4 vCPUs (AMD EPYC, Intel Xeon).", "PBE0-D3(BJ) relaxations and vibrations, in the DFT code (18 atoms): 151 s on 8 vCPUs (AMD EPYC).", "single points in four functionals, with PBE0's charges and bond orders, in the DFT code, 2 runs (18 atoms): 72 to 171 s each on 8 vCPUs (AMD EPYC).", "PBE0-D3(BJ) relaxations and vibrations, in the DFT code, 2 runs (6 to 12 atoms): 16 to 97 s each on 4 vCPUs (AMD EPYC).", "single points in four functionals, with PBE0's charges and bond orders, in the DFT code, 2 runs (6 to 12 atoms): 34 to 53 s each on 4 vCPUs (AMD EPYC).", "CCSD(T) in a triple-zeta basis, and MP2 in a quadruple-zeta one, in the DFT code, 2 runs (18 atoms): 462 to 481 s each on 16 vCPUs (AMD EPYC).", "CCSD(T) in a triple-zeta basis, and MP2 in a quadruple-zeta one, in the DFT code, 2 runs (6 to 12 atoms): 16 to 22 s each on 8 vCPUs (AMD EPYC).", "search for the saddle point, with the learned potential OrbMol-v2 (18 atoms): 238 s on 4 vCPUs (AMD EPYC).", "PBE0-D3(BJ) saddle search and vibrations, in the DFT code (18 atoms): 122 s on 8 vCPUs (AMD EPYC)."]}